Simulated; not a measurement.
{"formula": "NaHgMnCl5", "space_group": "C2/c", "property": "altermagnetism and spin splitting", "method": {"name": "r²SCAN+U+rVV10 (U = 1.7 eV on Mn)", "program": "dft", "known_error": "Its classing of a given order agreed with a second analysis for all 137 antiferromagnets in our tests, so it is as sure as the calculated order and structure."}, "notes": ["In the calculated order, spins are opposed in all of the Mn–Mn pairs at 5.17 Å and in none at 6.24 Å. The real crystal's pattern can be another.", "The values leave out spin–orbit coupling.", "The remaining notes are on the crystal's structure and ground state.", "In our tests on five chlorides and bromides, the gap in r²SCAN with a U was up to 1.5 eV too narrow.", "r²SCAN+U+rVV10 can choose the wrong magnetic order, or give one to a crystal that really has none."], "values": {"is_altermagnet": false, "largest_spin_moment_within_a_sphere_μB": 4.31}, "structure": {"cell": {"a": 8.479, "b": 11.522, "c": 9.094, "beta": 111.54}, "sites": [["Na", "4e", 0, 0.3613, 0.25], ["Hg", "4a", 0, 0, 0], ["Mn", "4e", 0, 0.6856, 0.25], ["Cl", "4e", 0, 0.1024, 0.25], ["Cl", "8f", 0.1558, 0.1972, 0.64], ["Cl", "8f", 0.1679, 0.4389, 0.9542]], "relaxed_in": "r²SCAN+U+rVV10 (U = 1.7 eV on Mn)", "starting_structure": "a calculated one from the Alexandria database"}, "ground_state": {"method": "r²SCAN+U+rVV10", "program": "dft", "energy_above_hull_meV_per_atom": 80, "magnetic_order": "antiferromagnetic"}, "notes_on_the_results": {"notes": ["It isn't an altermagnet, since a translation takes one spin's atoms to the other's, which makes the two spins' bands the same at every k-point. None of the orders that were searched is one."]}}